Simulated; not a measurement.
{"formula": "Ca2AlTiSi2O9F", "space_group": "P1", "property": "surface energy and band edges", "of": {"face": "(1 0 0)", "terminations": ["O, with CaSiO at 1.49 Å, O at 1.84 Å, O at 2.53 Å and F at 2.69 Å beneath it as cut", "O, with CaSiO at 1.49 Å, O at 1.85 Å, O at 2.55 Å and O at 2.69 Å beneath it as cut"]}, "method": {"name": "r²SCAN on a slab", "program": "dft"}, "notes": ["The cut isn't flat, but goes round some atoms.", "The cut breaks 16.2 Ca–O (2.36 to 2.42 Å) and 5.4 Al–O (1.90 to 1.91 Å) bonds per nm², for the two new faces together.", "The slab's two sides differ, so its energy and stress are their means, and any pair of numbers is in the order of the terminations.", "The slab is bare and stoichiometric. A learned potential (PET-OMat) chose its cut.", "The remaining notes are on the crystal's structure and ground state.", "In a wide-gap oxide of Ti, V, Nb, Ta, Mo or W, the gap in r²SCAN is typically 0 to 15% below the measured edge of absorption, by our tests."], "caution": "Some of these results are doubtful; see the notes after them.", "structure": {"cell": {"a": 5.358, "b": 5.423, "c": 7.043, "alpha": 104.78, "beta": 104.12, "gamma": 105.8}, "sites": [["Ca", "1a", 0, 0, 0], ["Ca", "1a", 0.3387, 0.6746, 0.5297], ["Al", "1a", 0.6697, 0.3357, 0.7703], ["Ti", "1a", 0.6754, 0.3291, 0.2452], ["Si", "1a", 0.3473, 0.6474, 0.0104], ["Si", "1a", 0.9886, 0.0255, 0.5226], ["O", "1a", 0.0405, 0.5762, 0.8498], ["O", "1a", 0.2966, 0.0979, 0.6802], ["O", "1a", 0.3574, 0.4466, 0.1506], ["O", "1a", 0.4187, 0.9559, 0.1724], ["O", "1a", 0.5619, 0.6423, 0.8804], ["O", "1a", 0.7423, 0.2687, 0.0132], ["O", "1a", 0.772, 0.0322, 0.6495], ["O", "1a", 0.9148, 0.7136, 0.3686], ["O", "1a", 0.983, 0.2259, 0.3832], ["F", "1a", 0.5948, 0.4032, 0.5255]], "relaxed_in": "r²SCAN", "starting_structure": "a calculated one from the Materials Project", "slab": {"atoms": 80, "thickness_A": 24.3, "surface_cell": {"a": 5.42, "b": 7.04, "gamma": 104.8}}}, "values": {"mean_surface_energy_J_per_m2": null, "ionisation_energy_eV": null, "electron_affinity_eV": null}, "ground_state": {"method": "r²SCAN", "program": "dft", "energy_above_hull_meV_per_atom": 0, "magnetic_order": "none"}, "notes_on_the_results": {"notes": ["As cut, the slab has an electric field inside, from a polar cut or from charge that passes between its sides, and it wasn't relaxed. Another termination of this face needn't have one. Such a field tilts a slab's levels, and makes its energy depend on its thickness. So its figures are unreliable, and none is given as a value.", "The remaining notes are on the crystal's structure and ground state.", "Learned potentials relaxed some other structures of this formula and put them higher, and DFT didn't calculate them, so one may still be lower."], "on_the_method": {"known_error": "None applies, since it gives no value."}}, "run_times": {"this_property": ["The learned potential PET-OMat, first guess at the structure, which DFT may not use (16 atoms): 13 s on 4 vCPUs (Intel Xeon).", "The learned potential PET-OMat, screening and relaxations of candidate slabs, 5 runs (at most 128 atoms): from 3.9 min (1 face) to 19 min (17 faces) on 16 vCPUs (AMD EPYC), summing to 38 min.", "r²SCAN single point, 12 runs: from 16 s (64 atoms, 4 k-points, cell with vacuum) to 4.8 min (80 atoms, 88 k-points, cell with vacuum) on 16 vCPUs, summing to 17 min.", "r²SCAN single point, 6 runs (16 atoms): from 14 s (60 k-points) to 3.3 min (1,120 k-points) on 4 vCPUs, summing to 4.7 min.", "r²SCAN relaxation in a fixed cell (64 atoms, 6 k-points, cell with vacuum, 6 steps): 1.9 min on 4 vCPUs (Intel Xeon 6975P-C).", "r²SCAN relaxation in a fixed cell (96 atoms, 6 k-points, cell with vacuum, 7 steps): 60 s on 16 vCPUs (AMD EPYC).", "r²SCAN single point with band energies (96 atoms, 9 k-points, bands at 20 k-points, cell with vacuum): 1.9 min on 16 vCPUs (AMD EPYC).", "r²SCAN single point with band energies, 2 runs (16 atoms, bands at 1 k-point): 12 s (36 k-points) and 16 s (48 k-points) on 4 vCPUs (AMD EPYC).", "HSE06 single point with band energies (16 atoms, 36 k-points, bands at 3 k-points): 22 s on 16 vCPUs (AMD EPYC).", "HSE06 single point (64 atoms, 4 k-points, cell with vacuum): 55 s on 16 vCPUs (AMD EPYC).", "Together these used 16 vCPU-hours.", "These runs were for 6 cuts of its faces together."]}}